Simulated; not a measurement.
{"formula": "AcOCl", "space_group": "P4/nmm", "property": "elastic stiffness", "method": {"name": "r²SCAN, from the stresses under strains of about 1% with the atoms relaxed, at 0 K", "program": "dft", "known_error": "In our tests of r²SCAN on semiconductors and insulators without moments, the bulk modulus was typically 6% from the measured one (167 crystals), and the shear modulus 4%, mostly too high (57)."}, "notes": ["The constants are the independent ones, in Voigt's notation, with x along a and y in the plane of a and b.", "The first three moduli are a polycrystal's, as Hill's means of Reuss's and Voigt's bounds, and they give the sound speeds and the Debye temperature. The hydrostatic bulk modulus is a single crystal's, in the limit of zero pressure. The minimum conductivity is Cahill's estimate of what vibrations alone would carry in the same solid fully disordered, at high temperature, and isn't the crystal's.", "An elastically stable crystal can still have unstable vibrations.", "The values leave out spin–orbit coupling.", "The remaining notes are on the crystal's structure and ground state.", "The gap in r²SCAN is typically 20 to 30% too narrow, by our tests."], "values": {"bulk_modulus_GPa": 71.2, "shear_modulus_GPa": 34.5, "young_modulus_GPa": 89.0, "poisson_ratio": 0.29, "elastically_stable": true, "elastic_constants_GPa": {"C11": 131, "C12": 43.9, "C13": 51.4, "C33": 92.1, "C44": 29.1, "C66": 52.2}, "density_g_per_cm3": 7.14, "hydrostatic_bulk_modulus_GPa": 70.5, "bulk_modulus_bounds_GPa": [70.5, 71.9], "shear_modulus_bounds_GPa": [33.1, 35.9], "universal_anisotropy_index": 0.44, "bulk_over_shear_modulus": 2.06, "young_moduli_along_x_y_z_GPa": [99.6, 99.6, 61.8], "linear_compressibilities_along_x_y_z_per_TPa": [3.77, 3.77, 6.65], "longitudinal_sound_speed_km_per_s": 4.05, "transverse_sound_speed_km_per_s": 2.2, "mean_sound_speed_km_per_s": 2.45, "debye_temperature_K": 262, "minimum_lattice_thermal_conductivity_W_per_m_K": 0.61}, "measured": ["Measured: density 7.23 g/cm³ (298 K).", "Measured: density 7.23 g/cm³ (PbFCl type, X-ray density from lattice constants, X-ray diffraction)."], "structure": {"origin_choice": 2, "cell": {"a": 4.258, "c": 7.138}, "sites": [["Ac", "2c", 0.25, 0.25, 0.1775], ["O", "2a", 0.75, 0.25, 0], ["Cl", "2c", 0.25, 0.25, 0.632]], "relaxed_in": "r²SCAN", "starting_structure": "a measured one from the Crystallography Open Database"}, "ground_state": {"method": "r²SCAN", "program": "dft", "energy_above_hull_meV_per_atom": 0, "magnetic_order": "none"}, "run_times": {"this_property": ["r²SCAN relaxation in a fixed cell for the elastic constants, 5 runs (6 atoms, 128 k-points): from 34 s (3 steps) to 65 s (6 steps) on 4 vCPUs (Intel Xeon), summing to 4.7 min."]}}